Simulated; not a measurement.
{"formula": "SrC8", "space_group": "Fddd", "property": "Bader charges", "method": {"name": "r²SCAN, with Bader's analysis of the density", "program": "our DFT code", "known_error": "In our tests on over 100 crystals, our DFT code's and VASP's mean charges of an element differed by 0.01 e in the median, and by about 0.3 e at most, in perchlorates, where our DFT code's match a calculation with all the electrons."}, "notes": ["Sites are numbered by element in the order of the structure's list, and are given only where an element's atoms differ by 0.05 e or more.", "A Bader charge is not an oxidation state: in a salt it's usually smaller, and in an alloy it also counts how the atoms share the space.", "Our own script averages the atoms' charges, and gives any maximum of the density on a bond between two like atoms of a non-metal or metalloid to those atoms.", "Electrons between the atoms, as in an electride, count as an atom's unless the density has a maximum there."], "values": {"mean_charges_e": {"Sr": 1.43, "C": -0.18}, "charges_of_unlike_sites_e": {"C1": -0.15, "C2": -0.21}, "mean_basin_volumes_Å3": {"Sr": 22.7, "C": 10.0}}, "structure": {"origin_choice": 2, "cell": {"a": 4.975, "b": 8.622, "c": 19.15}, "sites": [["Sr", "8a", 0.125, 0.125, 0.125], ["C", "32h", 0.1243, 0.2914, 0.7474], ["C", "32h", 0.1244, 0.2918, 1]], "relaxed_in": "r²SCAN", "starting_structure": "a calculated one from the Open Quantum Materials Database"}, "ground_state": {"method": "r²SCAN", "program": "our DFT code", "energy_above_hull_meV_per_atom": 2, "magnetic_order": "none"}, "run_times": {"this_property": ["Our DFT code, r²SCAN single point with Bader charges (18 atoms, 480 k-points): 11 s on 16 vCPUs (AMD EPYC)."]}}